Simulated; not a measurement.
{"formula": "Cr3PtB3", "space_group": "Cmcm", "property": "electric field gradients and quadrupole couplings", "method": {"name": "r²SCAN", "program": "dft", "known_error": "These runs use the DFT code's usual PAW data, as the ground state did."}, "notes": ["The gradients are for atoms at rest. Vzz is the tensor's principal value of largest size. A coupling is the size of eQVzz/h, for the isotope's tabulated quadrupole moment Q (Stone, IAEA, INDC(NDS)-0833, 2021). A site's number counts its element's sites in the structure's order.", "Spin–orbit coupling is left out, which can move the gradients at and beside Pt. In our tests it moved some heavy elements' by next to nothing, and Bi's in Bi₂Se₃ by over half.", "We haven't compared a gradient at Pt with measurement, so the known error doesn't cover it.", "The gradients are those of the magnetic state, whose order, uneven filling of the orbitals or slight distortion can give a site a gradient or an asymmetry that the structure's symmetry forbids. Where it makes a site's atoms differ, the largest is given. An NQR line leaves out the hyperfine field of that order, which would split it.", "The remaining notes are on the crystal's structure and ground state.", "r²SCAN puts the magnetic metals Cr, Fe and Co too low in energy beside many of their compounds, so one that has been made can seem unstable, most of all where that element is among its competing phases.", "r²SCAN can give a metal moments that are too large, or that the real one lacks, and can choose the wrong order."], "caution": "Some of these results are doubtful; see the notes after them.", "structure": {"cell": {"a": 3.21, "b": 8.251, "c": 10.809}, "sites": [["Cr", "4c", 0, -0.0001, 0.25], ["Cr", "8f", 0, 0.2888, 0.1186], ["Pt", "4a", 0, 0, 0], ["B", "4c", 0, 0.7109, 0.25], ["B", "8f", 0, 0.4069, 0.6164]], "relaxed_in": "r²SCAN", "starting_structure": "a guess, made by putting other elements into a known structure and scaling its cell"}, "values": {"sites": {"Cr1": {"Vzz_1e21_V_per_m2": -0.5, "asymmetry": 0.19, "isotope": "53Cr", "quadrupole_coupling_size_MHz": 1.8, "highest_NQR_line_MHz": 0.908}, "Cr2": {"Vzz_1e21_V_per_m2": 0.87, "asymmetry": 0.1, "isotope": "53Cr", "quadrupole_coupling_size_MHz": 3.14, "highest_NQR_line_MHz": 1.57}, "Pt": {"Vzz_1e21_V_per_m2": 16.6, "asymmetry": 0.9, "Vzz_axis": "along a"}, "B1": {"Vzz_1e21_V_per_m2": -0.33, "asymmetry": 0.07, "isotope": "11B", "quadrupole_coupling_size_MHz": 0.327, "highest_NQR_line_MHz": 0.164}, "B2": {"Vzz_1e21_V_per_m2": 0.58, "asymmetry": 0.22, "isotope": "11B", "quadrupole_coupling_size_MHz": 0.571, "highest_NQR_line_MHz": 0.288}}}, "ground_state": {"method": "r²SCAN", "program": "dft", "energy_above_hull_meV_per_atom": 122, "magnetic_order": "antiferromagnetic"}, "notes_on_the_results": {"notes": ["By Löwdin's projections in the DFT code, Pt's d orbitals hold 8.71 electrons, and dxy + dx²−y² − (dxz + dyz)/2 − dz² is +0.07, with z along the axis of Vzz. These counts move charge from anions to cations, so they compare only between sites with like neighbours, and to about 0.03 electron. A positive imbalance makes Vzz more positive, but uneven p orbitals, which aren't counted, often outweigh it.", "The gradient at Pt is what is left of large parts that cancel.", "At Cr1, Cr2, B1 and B2, a coarser mesh of k-points may change the gradient by up to a quarter, or by 0.04 × 10²¹ V/m² where it is small.", "Where the asymmetry is near 1, Vzz's sign and axis say little."]}, "run_times": {"this_property": ["r²SCAN single point with electric field gradients (14 atoms, 1,280 k-points, spin-polarised): 3.0 min on 16 vCPUs (Intel Xeon).", "r²SCAN single point with electric field gradients on a coarser k-mesh as a check (14 atoms, 648 k-points, spin-polarised): 3.0 min on 4 vCPUs (Intel Xeon).", "r²SCAN single point (14 atoms, 648 k-points, spin-polarised): 60 s on 16 vCPUs (AMD EPYC).", "Together these used 76 vCPU-minutes."]}}